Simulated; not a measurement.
{"formula": "BaSrBiSbO6", "space_group": "P-1", "property": "electronic permittivity and Born charges", "method": {"name": "HSE06 perturbation theory, with the ions held, on the structure from r²SCAN", "program": "dft", "known_error": "In our tests of HSE06 on 19 crystals without moments, the electronic permittivity was typically 2% from the measured one, and at worst 35% too low."}, "notes": ["The indices and the reflectance, at normal incidence, hold well below the gap and above the vibrations, and the polarisability is by Clausius and Mossotti's relation. A single permittivity is a mean over directions, and the single index and the reflectance follow from the mean electronic permittivity. The principal indices are listed lowest first, and the birefringence is their spread.", "Tensors have x along a and y in the plane of a and b, and a Born tensor is that of the atom at its site's listed position, with a row for each direction of the field. An element's sites are numbered in the structure's order.", "The structure's stability wasn't tested in HSE06.", "The values leave out spin–orbit coupling.", "The remaining notes are on the crystal's structure and ground state.", "With spin–orbit coupling a gap in r²SCAN is usually too narrow, so it needn't be nearer the real one than the gap without."], "caution": "Some of these results are doubtful; see the notes after them.", "structure": {"cell": {"a": 5.999, "b": 6.007, "c": 8.468, "alpha": 89.58, "beta": 89.41, "gamma": 89.85}, "sites": [["Ba", "2i", 0.0041, 0.5198, 0.2505], ["Sr", "2i", 0.4905, 0.0302, 0.2476], ["Bi", "1a", 0, 0, 0], ["Bi", "1h", 0.5, 0.5, 0.5], ["Sb", "1b", 0, 0, 0.5], ["Sb", "1e", 0.5, 0.5, 0], ["O", "2i", 0.0861, 0.9965, 0.7289], ["O", "2i", 0.2075, 0.2542, 0.462], ["O", "2i", 0.2378, 0.299, 0.0275], ["O", "2i", 0.2557, 0.7955, 0.4502], ["O", "2i", 0.3098, 0.7691, 0.0454], ["O", "2i", 0.439, 0.5389, 0.77]], "relaxed_in": "r²SCAN", "starting_structure": "a calculated one from the Alexandria database"}, "values": {"electronic_permittivity": 4.53, "refractive_index": 2.13, "principal_refractive_indices": [2.116, 2.125, 2.142], "birefringence": 0.026, "reflectance_below_the_gap": 0.13, "electronic_polarisability_Å3_per_formula_unit": 19.7, "electronic_permittivity_tensor": [[4.56, 0.02, 0.03], [0.02, 4.51, 0.03], [0.03, 0.03, 4.51]], "born_charges_e": [{"site": "Ba", "mean": 2.7, "tensor": [[2.76, -0.08, 0.06], [-0.1, 2.65, -0.03], [0.03, -0.02, 2.69]]}, {"site": "Sr", "mean": 2.55, "tensor": [[2.63, 0.16, 0], [0.16, 2.58, 0.03], [-0.03, 0.05, 2.45]]}, {"site": "Bi1", "mean": 4.84, "tensor": [[4.87, 0.25, 0.3], [-0.05, 4.84, -0.09], [-0.29, 0.06, 4.8]]}, {"site": "Bi2", "mean": 4.87, "tensor": [[4.98, -0.11, 0.51], [0.07, 4.71, 0.16], [0.03, 0.29, 4.92]]}, {"site": "Sb1", "mean": 5.71, "tensor": [[5.51, 0.29, -0.84], [-0.27, 5.88, 0.18], [0.73, 0, 5.72]]}, {"site": "Sb2", "mean": 5.74, "tensor": [[5.8, -0.47, -0.63], [0.42, 5.7, 0.11], [0.51, -0.43, 5.72]]}, {"site": "O1", "mean": -2.62, "tensor": [[-1.88, 0, -0.07], [0.08, -1.85, -0.02], [-0.15, -0.02, -4.14]]}, {"site": "O2", "mean": -2.65, "tensor": [[-2.99, -1.15, 0.1], [-1.18, -3.09, 0.05], [-0.08, 0.14, -1.87]]}, {"site": "O3", "mean": -2.67, "tensor": [[-3.11, -1.16, 0.1], [-1.21, -3.03, -0.09], [-0.07, -0.03, -1.87]]}, {"site": "O4", "mean": -2.62, "tensor": [[-3.0, 1.1, 0.07], [1.18, -3.03, 0.01], [-0.07, -0.04, -1.83]]}, {"site": "O5", "mean": -2.62, "tensor": [[-2.96, 1.16, 0.11], [1.11, -3.07, -0.06], [0, -0.08, -1.84]]}, {"site": "O6", "mean": -2.65, "tensor": [[-2.04, 0, -0.04], [-0.13, -1.72, -0.06], [-0.13, 0.03, -4.18]]}]}, "ground_state": {"method": "r²SCAN", "program": "dft", "energy_above_hull_meV_per_atom": 19, "magnetic_order": "none"}, "notes_on_the_results": {"notes": ["Those differ slightly, which adds to the error of any difference between the runs, and can by itself fail a check.", "The field's k-mesh was a little too coarse. So HSE06's response is corrected by two thirds of the change that r²SCAN shows from that mesh to a converged one, since HSE06's electronic permittivity changed by about that share in our tests. Uncorrected, the mean electronic permittivity is 4.41.", "The remaining notes are on the crystal's structure and ground state.", "Without spin–orbit coupling, a wide gap in r²SCAN of an oxide of Bi is typically within about 10% of the measured edge of absorption."]}, "run_times": {"this_property": ["HSE06 single point (20 atoms, 8 k-points): 15 s on 16 vCPUs (Intel Xeon).", "HSE06 DFPT permittivity and Born charges with their ground state (20 atoms, 8 k-points): 8.9 min on 16 vCPUs (Intel Xeon).", "r²SCAN DFPT permittivity and Born charges with their ground state (20 atoms, 8 k-points): 2.4 min on 16 vCPUs (Intel Xeon).", "r²SCAN DFPT permittivity and Born charges with their ground state (20 atoms, 36 k-points, further k-points of its own for the field's response): 66 s on 16 vCPUs (Intel Xeon).", "Together these used 3.4 vCPU-hours."]}}